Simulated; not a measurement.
{"formula": "Y2CuAu3Al4", "space_group": "P-4m2", "property": "optical response and colour of a metal", "method": {"name": "r²SCAN", "program": "dft", "known_error": "In our tests on 21 metals, its reflectance near 633 nm missed the measured one by 4 percentage points in the median, but by 19 to 28 in copper, TiN and AuAl₂, and in an earlier test by 38 in VN."}, "notes": ["The spectrum is that of independent particles, without local fields or spin–orbit coupling. The free electrons' damping isn't calculated, but taken as 0.1 eV. The transitions between bands are smeared by 0.1 eV, and their lifetimes, which would smooth peaks and dips, are left out.", "A reflectance is a flat surface's at normal incidence, and the colour is that of its mirror reflection in daylight. They and ε are means over polarisations. The film is free-standing and has that mean ε, and the sunlight is AM1.5G. The sphere is far smaller than the wavelength, and a value for a range is a mean over photon energy. The dip is the lowest clear local minimum from 390 to 750 nm, and its place is only rough.", "r²SCAN puts the filled d bands of Au too high, so any transitions from them begin too low, in a true metal by some tenths of an eV.", "The lowest plasmon is taken as the first energy at which ε₁ rises through zero with an ε₂ under 2, or under 5 if that zero is sharp. The strongest peak of energy loss can lie far higher. Over 8 eV ε₁ often grazes zero, so the plasmon can be many eV wide, and another zero could have counted. Its energy hasn't been tested against measurement."], "structure": {"cell": {"a": 4.247, "c": 10.487}, "sites": [["Y", "2g", 0, 0.5, 0.2436], ["Cu", "1a", 0, 0, 0], ["Au", "1b", 0.5, 0.5, 0], ["Au", "2g", 0, 0.5, 0.6375], ["Al", "1c", 0.5, 0.5, 0.5], ["Al", "1d", 0, 0, 0.5], ["Al", "2g", 0, 0.5, 0.8735]], "relaxed_in": "r²SCAN", "starting_structure": "a calculated one from the Alexandria database"}, "values": {"unscreened_plasma_energy_of_free_electrons_eV": 5.4, "least_unscreened_plasma_energy_over_polarisations_eV": 4.5, "polarisation_of_plasmon_and_onset": "across c", "lowest_plasmon_eV": 13.81, "interband_onset_eV": null, "reflectance_percent": {"450 nm": 46, "550 nm": 43, "633 nm": 61, "650 nm": 63}, "permittivity_at_633_nm": {"ε1": -6.8, "ε2": 8.9}, "dip_in_reflectance": {"wavelength_nm": 400, "reflectance_percent": 37}, "interband_ε2": {"0.5 eV": 62, "0.75 eV": 39, "1 eV": 23, "1.25 eV": 20, "1.5 eV": 17, "2 eV": 8.1, "3 eV": 8.3, "5 eV": 7.4}, "plasmonic_quality_−ε1/ε2_at_633_nm": 0.76, "colour_CIELAB": {"L*": 74, "a*": 10, "b*": 2, "C*": 10}, "sunlight_absorbed_by_an_opaque_piece_percent": 37, "daylight_through_a_10_nm_film_percent": 42, "width_of_hyperbolic_range_eV": 0.0, "absorption_of_a_small_sphere_in_water_um2_per_um3": {"400 to 700 nm": 25, "700 to 1350 nm": 5.5}, "mean_interband_ε2_from_800_to_2500_nm": 29}, "ground_state": {"method": "r²SCAN", "program": "dft", "energy_above_hull_meV_per_atom": 10, "magnetic_order": "none"}, "notes_on_the_results": {"notes": ["The free electrons' plasma energy is 5.40 eV (5.8 across c and 4.5 along c). The plasmon is given for light polarised across c, where the crystal conducts best. That polarisation's ε₁ first rises through zero at 2.23 eV, but with an ε₂ of 10 that is too damped to count as a plasmon. The lowest zero that is sharp, or has little loss, is the plasmon at 13.81 eV.", "Up to 8 eV, the mean ε₂ of the transitions between bands has local peaks of 12 at 2.5 eV and 12 at 4.0 eV. For light polarised across c, the ε₂ of the transitions between bands is already over 1 at 0.3 eV, the lowest energy that is looked at, so no onset is given. A clear window, in which it stays under 1 just above the plasmon, is looked for only where the plasmon lies under 5 eV.", "At 633 nm, by axis, ε is −5.8 + 9.4i across c and −8.8 + 8.1i along c. Depending on the polarisation, it reflects 58% across c and 68% along c, a contrast of 10 points.", "Between 0.5 and 5 eV, a small sphere of it in water absorbs with its most prominent peak at 2.14 eV, where its cross-section for each volume is 27 μm² per μm³ and ε is −4.5 + 6.9i for the polarisation that absorbs most. By 5 eV that cross-section has risen further, to 72. The sphere's plasmon needs ε₁ near −3.5 and a small ε₂.", "From 2.41 eV to 2.63 eV, ε₁ is negative for one polarisation and positive for another, and that is the widest of several such stretches. But to count as hyperbolic it has to be larger in size than ε₂ in both, and no such range is 0.05 eV wide. Within that stretch it comes nearest at 2.49 eV, where ε is −1.2 + 13i across c and 0.90 + 9.9i along c."]}, "run_times": {"this_property": ["r²SCAN single point with independent-particle optics (10 atoms, 294 k-points, 147-point k-mesh for the optics, 124 bands, k·p interpolation between the k-points): 66 s on 4 vCPUs (AMD EPYC)."]}}